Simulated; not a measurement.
{"molecule": "WI6", "what": "The cross section and rate for the ionisation of tungsten hexaiodide by electrons, with its polarisability, in the gas", "formula": "I6W", "about": "Each species is calculated as one molecule in vacuum, in its lowest form found. Molecules are chosen to fill series, and some have never been made.", "series": ["The ions of WX6, in the gas", "The ions of WIₙ, in the gas"], "method": {"structure": "The lowest form found of the neutral, a singlet, from starts that the learned potential OrbMol-v2 proposed. It was relaxed in ωB97X-D3(BJ), in PySCF.", "cross_section": "The binary-encounter-Bethe (BEB) model of Kim and Rudd (Phys. Rev. A 50, 3954), a formula with no fitted constant, on the binding and kinetic energies of Hartree–Fock orbitals from PySCF 2.15.1. Those are in def2-TZVP. The level with the largest share (65%) of the orbital that ωB97X-D3(BJ)'s ion lacks is moved to ωB97M-V's vertical ionisation energy, as is any that lies above that, and the others keep Hartree–Fock's energies, which are often too deep. The rates depend strongly on those levels, so they're rougher than the peak. It's the total over all the ions that a collision gives, but leaves out excitation followed by autoionisation. Orbitals of like energies are listed together. Atoms beyond Ne have that basis uncontracted, and SBKJC core potentials, after Huo and Kim (Chem. Phys. Lett. 319, 576). Ionisation from those cores is left out.", "on_G₀W₀'s_levels": "The same sum, on ωB97X-D3(BJ)'s orbitals in that basis, with their binding energies from PySCF's G₀W₀ (density-fitted, by analytic continuation), and with no level moved. Each estimates a band of the photoelectron spectrum, without spin–orbit coupling, though beyond about 20 eV a real band often breaks up into satellites. Levels that DFT puts deeper than 40 eV only keep DFT's energies, and are marked so. A level's make-up is Löwdin's, in the free atoms' orbitals.", "dipole_and_polarisability": "ωB97M-V without its VV10 term, in PySCF, with all electrons in x2c-TZVPPall and diffuse functions. The polarisability is the electronic part alone, from the dipole in small static fields."}, "checks_against_measurements": ["On 1 measured peak cross section of a transition metal's compound, BEB on Hartree–Fock's levels is off by 0.30 Å² (2.0%), but that is too few to judge. BEB on G₀W₀'s levels is off by 9.7%.", "The rates, and the cross sections away from the peak, aren't checked.", "On 23 measured first photoelectron bands of transition metals' compounds (mostly closed shells), G₀W₀ is off by a mean of 0.25 eV (2.6%) and at most 0.7 eV, which passes the limit of 5% that was set beforehand. Their deeper levels aren't checked.", "On 16 measured polarisabilities (of hydrides, halides, three metallocenes and OsO4), ωB97M-V is off by a mean of 0.31 Å³ (3.6%), which passes the limit of 6% that was set beforehand, as do its trends. It had no case like this one, so this counts as unchecked."], "doubts": ["Some of these results are doubtful; see the notes after them."], "vertical_ionisation_energy_eV": {"ωB97M-V": 8.61, "PBE0-D3(BJ)": 8.26, "r²SCAN-D4": 8.11, "B2GP-PLYP-D3(BJ)": 8.39, "CCSD(T)": 8.36}, "Hartree–Fock_orbitals_[binding_eV,kinetic_eV,electrons]": [[9.3, 15.5, 6, "moved to the ionisation energy"], [9.8, 15.5, 6], [10.3, 13.8, 6], [12.6, 14.1, 6], [13.3, 15.0, 6], [14.4, 25.8, 4], [15.0, 14.3, 2], [24.6, 11.5, 10], [26.0, 9.1, 2], [59.0, 50.8, 6], [99.8, 37.1, 2]], "BEB_cross_section_Å²": {"10 eV": 1.3, "12 eV": 5.11, "15 eV": 11.6, "20 eV": 20.9, "30 eV": 30.6, "50 eV": 35.8, "70 eV": 35.1, "100 eV": 32.0, "200 eV": 23.3, "500 eV": 12.8, "1000 eV": 7.53}, "its_peak": {"eV": 54, "Å²": 35.9}, "BEB_rate_coefficient_for_Maxwellian_electrons_m³_per_s": {"kT = 2 eV": {"value": 2.4e-15, "with_the_methods'_highest_and_lowest_ionisation_energies": [2.4e-15, 2.9e-15]}, "kT = 3 eV": {"value": 1.6e-14, "with_the_methods'_highest_and_lowest_ionisation_energies": [1.6e-14, 1.8e-14]}, "kT = 5 eV": {"value": 8.1e-14, "with_the_methods'_highest_and_lowest_ionisation_energies": [8.1e-14, 8.7e-14]}, "kT = 10 eV": {"value": 3.3e-13, "with_the_methods'_highest_and_lowest_ionisation_energies": [3.3e-13, 3.5e-13]}}, "on_G₀W₀'s_levels": {"G₀W₀_levels_[binding_eV,kinetic_eV,electrons,make-up]": [[8.6, 15.7, 6, "100% I 5p"], [9.1, 15.6, 6, "99% I 5p"], [9.5, 13.9, 6, "100% I 5p"], [11.4, 14.0, 6, "95% I 5p"], [12.0, 17.0, 6, "63% I 5p, 36% W 5d"], [12.5, 25.8, 4, "48% I 5p, 44% W 5d"], [13.3, 14.4, 2, "68% I 5p"], [20.9, 11.6, 10, "93% I 5s"], [21.9, 9.2, 2, "74% I 5s, 23% W 6s"], [52.9, 50.6, 6, "99% W 5p", "DFT's"], [88.9, 37.5, 2, "98% W 5s", "DFT's"]], "BEB_cross_section_Å²": {"10 eV": 2.16, "12 eV": 6.9, "15 eV": 15.3, "20 eV": 25.5, "30 eV": 36.5, "50 eV": 41.5, "70 eV": 40.2, "100 eV": 36.4, "200 eV": 26.1, "500 eV": 14.2, "1000 eV": 8.35}, "its_peak": {"eV": 51, "Å²": 41.5}, "BEB_rate_coefficient_for_Maxwellian_electrons_m³_per_s": {"kT = 2 eV": 3.3e-15, "kT = 3 eV": 2e-14, "kT = 5 eV": 1e-13, "kT = 10 eV": 4e-13}, "agreement": "Its first level, at 8.60 eV, is 2% below ωB97M-V's vertical ionisation energy without its spin–orbit shift. Its peak is 16% above that on Hartree–Fock's levels, and its rate at kT = 3 eV is 31% above theirs."}, "in_ωB97M-V": {"dipole_moment_D": 0.03, "mean_polarisability_Å³": 44.1}, "atoms_in_ωB97X-D3(BJ)_Å": "W 0.000 0.000 0.000; I -0.733 -0.126 2.520; I 0.729 0.131 -2.521; I 0.393 -2.598 -0.022; I 2.493 0.374 0.740; I -2.493 -0.369 -0.744; I -0.393 2.598 0.017", "notes_on_the_results": {"doubts": ["In the reference determinant of B2GP-PLYP-D3(BJ), WI6⁺ at the neutral's structure is a mixture of spins (⟨S²⟩ is 0.94, against 0.75 for a pure doublet), which makes B2GP-PLYP-D3(BJ) less sure."]}, "run_times": ["ωB97X-D3(BJ) relaxations of a neutral species, with its vibrations, and its single points in four functionals and with spin–orbit coupling, and its ions at that structure, its Hartree–Fock orbitals and its dipole in small fields, in PySCF (7 atoms): 6,200 s on 16 vCPUs (Intel Xeon).", "ωB97X-D3(BJ) single points of a neutral and its cation, with the neutral's Hartree–Fock orbitals and G0W0 levels, in PySCF (7 atoms): 806 s on 32 vCPUs (AMD EPYC)."]}